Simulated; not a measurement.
{"material": "amorphous SiO₂/largely crystalline HfO₂ with an oxide layer of 75% Al and 25% B", "family": "dipole layers between amorphous silica and largely crystalline hafnia", "design": {"dopant": "Al", "codopant": "B", "share": 25}, "added_cations_1e14_per_cm2": {"Al": 5.44, "B": 1.81}, "method": "Learned potentials made this structure. NEP89 quenched the two films, and PET-MAD relaxed them, and then, with every mass set to 25 u, melted the middle of the stack at 5000 K, held it at 3200 K for 4.5 ps, cooled it to 1400 K in 9 ps and then to 100 K, and relaxed it. r²SCAN at 500 eV (PAW, Γ point, dipole correction) then relaxed it for up to 12 steps, towards 0.12 eV/Å. Atoms tagged 0 stayed where the potentials put them, and those tagged 2 moved as one body. The undoped stacks' and crystalline oxides' values were calculated beforehand in the DFT code, with the same PAW files. A threshold shift is the vacuum step of a blank, which is the same stack with a layer of HfO₂, less this stack's.", "check_against_measurements": "This method missed its check: for six elements, differences between mean shifts were 0.32 V off, where 0.25 was allowed and predicting no change gives 0.44. That supports a large change's direction, and not its size. The other quantities are unchecked. Measured with Al alone, in other stacks: +40 mV for each 10¹⁴/cm² (Suarez-Segovia et al., IEEE Electron Device Letters), and +0.12 V for 0.56 nm of its oxide (Zheng et al., IEEE Transactions on Electron Devices, 2022). No measured shift was compared for B.", "limits": "There is no silicon channel, gate metal or fixed charge, and the layer was put at the interface by hand. The potentials have no explicit long-range electrostatics. PET-MAD's energies favour large dipoles more than r²SCAN's do, so it probably exaggerates differences between layers. The slab's free faces can set its gap. The melt's height is fixed by an assumed volume for each oxide, which the added thickness mostly repeats.", "note": "This is one small glass. Its step scatters from glass to glass by 0.6 to 1.2 V, depending on the layer, so only the mean of many is a prediction. A state's shares are as the DFT code divides it among the atoms, and another division would give other shares.", "zero_of_the_shifts": "The blank only adds HfO₂ to HfO₂, which should shift nothing, yet its vacuum step lies 0.26 ± 0.05 V from that of the stack with no layer, for an unknown cause. So the zero of these shifts is unsure by about that much, and those from the blank were mostly more negative than the measured ones.", "threshold_shift_of_all_cells_V": {"mean": 0.13, "standard_error": 0.077, "cells": 128, "mean_from_the_stack_with_no_layer": 0.394}, "r2SCAN": {"vacuum_step_hafnia_less_silica_eV": -2.445, "slab_gap_eV": 3.175, "highest_filled_state_shares": {"O": 0.95, "Si": 0.0, "Hf": 0.01, "Al": 0.04, "B": 0.0}, "lowest_empty_state_shares": {"O": 0.38, "Si": 0.0, "Hf": 0.62, "Al": 0.0, "B": 0.0}, "threshold_shift_V": 0.92, "largest_force_left_eV_per_angstrom": 0.07, "dopants": {"Al": {"effective_coordination_number": 3.88, "oxygen_bond_angstrom": 1.794, "share_of_its_oxygens_on_Si": 0.42, "share_of_its_oxygens_on_Hf": 0.42}, "B": {"effective_coordination_number": 2.95, "oxygen_bond_angstrom": 1.373, "share_of_its_oxygens_on_Si": 0.33, "share_of_its_oxygens_on_Hf": 0.17}}, "Si_O_Si_bridges": 43, "oxygens_on_one_Si": 10, "O_O_bonds": 0}, "structure_from_the_learned_potentials": {"cell_angstrom": [10.5, 10.5, 29.0], "elements": "O Si Si O O O Si O O O O Si O Si Si O Si Si O O O Si Si O O O O O O O O O Si O O O Si Si O O O Si O O O O Si O Si O Si O O O O Si O O Si Si O O Si Si O O Si O Si O O O Hf O O Hf O O Hf O O O Hf Hf Hf O O Hf O O Hf O O Hf O O O Hf O O O O O O Hf Hf O O O O O O O O O O O Hf Hf O O O O O O Hf Hf O O Hf O O Hf Hf Hf O O O O Hf O Hf Hf Hf Al O O B O O O Al O O Al O O B Al Al Al O O O", "tags": "11011110011110101111101110110111100101000000001100000110011111001001000012212211222112212211122211111112211121121222122111212212221122222111122111111111111111111111", "positions_angstrom": [[1.536, 2.722, 10.029], [1.711, 7.948, 9.641], [0.545, 3.571, 9.088], [0.435, 2.522, 12.418], [10.446, 4.696, 10.113], [8.337, 3.193, 12.288], [4.657, 2.1, 11.999], [4.433, 6.752, 5.501], [5.133, 9.379, 5.997], [9.204, 9.498, 10.844], [4.843, 5.461, 9.722], [10.022, 6.13, 10.704], [8.993, 0.643, 12.865], [8.955, 9.348, 7.138], [3.975, 8.968, 11.388], [5.259, 4.156, 5.557], [9.583, 9.633, 12.427], [0.928, 10.326, 16.008], [0.691, 9.882, 12.48], [5.227, 1.858, 10.469], [6.874, 5.676, 12.578], [8.358, 6.497, 8.391], [1.928, 9.447, 13.429], [4.736, 3.708, 12.224], [2.404, 4.266, 12.195], [4.256, 7.725, 7.938], [8.763, 6.704, 9.892], [9.187, 5.674, 12.048], [6.817, 6.023, 8.315], [3.4, 9.611, 12.768], [9.028, 8.353, 13.217], [7.273, 1.757, 15.886], [5.734, 0.498, 9.737], [9.848, 2.943, 8.114], [9.446, 10.3, 8.352], [4.675, 7.569, 11.636], [4.066, 5.213, 5.935], [1.847, 2.818, 11.658], [5.896, 3.523, 7.967], [5.955, 1.586, 6.042], [10.474, 4.151, 5.824], [6.244, 3.152, 6.421], [1.408, 8.662, 8.175], [2.59, 8.597, 5.934], [10.284, 9.016, 6.212], [8.441, 7.936, 7.711], [7.814, 4.629, 11.742], [9.526, 1.571, 10.471], [6.064, 0.06, 6.655], [7.864, 3.404, 6.235], [1.165, 8.214, 6.642], [2.559, 4.74, 5.487], [1.379, 4.453, 7.991], [7.328, 0.471, 9.776], [3.04, 1.761, 11.97], [1.242, 4.994, 6.439], [0.971, 6.608, 6.47], [2.468, 6.536, 9.426], [9.44, 1.996, 12.057], [8.898, 0.21, 9.824], [5.083, 9.853, 10.64], [7.179, 4.345, 10.263], [9.262, 3.897, 6.899], [3.867, 6.323, 8.728], [2.66, 8.957, 10.42], [5.434, 0.229, 8.155], [4.122, 8.143, 6.34], [0.548, 7.368, 10.653], [6.134, 4.733, 9.029], [9.126, 5.378, 7.541], [7.634, 10.082, 6.498], [3.843, 5.244, 7.534], [4.027, 2.018, 17.612], [5.525, 7.692, 21.696], [5.524, 10.416, 21.502], [0.392, 2.537, 17.696], [9.024, 7.692, 21.694], [7.276, 5.206, 23.457], [0.494, 7.462, 18.062], [7.37, 3.841, 19.572], [9.027, 10.415, 21.503], [0.274, 2.765, 23.507], [9.025, 3.913, 23.084], [8.928, 5.178, 19.269], [7.296, 2.602, 17.906], [3.774, 5.207, 23.457], [9.023, 2.442, 21.694], [3.832, 7.272, 17.87], [3.774, 8.015, 23.509], [7.274, 2.764, 23.513], [8.95, 10.461, 19.3], [0.311, 1.107, 19.85], [6.484, 7.762, 13.826], [9.026, 9.162, 23.086], [0.275, 8.014, 23.509], [0.276, 10.457, 23.46], [9.023, 6.893, 18.077], [1.901, 4.837, 19.434], [3.813, 5.9, 19.8], [2.449, 8.509, 18.787], [7.24, 6.386, 19.851], [6.847, 7.922, 16.107], [5.191, 8.778, 18.318], [0.274, 5.207, 23.457], [2.025, 3.912, 23.084], [7.174, 7.858, 18.058], [2.07, 6.084, 17.984], [7.303, 1.199, 19.862], [7.274, 10.455, 23.46], [3.7, 0.767, 19.525], [5.256, 3.54, 18.059], [9.026, 5.166, 21.5], [9.07, 1.616, 17.985], [2.026, 10.415, 21.502], [5.525, 5.166, 21.501], [5.525, 2.441, 21.697], [8.496, 4.35, 17.377], [5.525, 3.913, 23.084], [7.274, 6.577, 21.984], [0.026, 9.175, 19.124], [0.167, 3.586, 16.147], [0.321, 6.3, 19.857], [2.025, 2.441, 21.695], [1.574, 0.706, 17.333], [3.775, 2.765, 23.51], [3.774, 1.326, 21.985], [5.691, 5.05, 19.387], [7.275, 8.014, 23.511], [2.024, 5.166, 21.501], [2.025, 9.162, 23.085], [0.073, 3.893, 19.173], [2.39, 3.153, 18.32], [0.274, 6.576, 21.983], [5.526, 9.163, 23.086], [0.273, 1.326, 21.984], [2.024, 7.693, 21.693], [3.775, 10.456, 23.461], [9.949, 0.357, 15.704], [4.406, 1.644, 15.773], [1.815, 10.287, 19.368], [8.171, 9.719, 17.488], [7.274, 1.327, 21.986], [3.774, 6.577, 21.983], [5.726, 10.317, 19.437], [9.618, 5.039, 15.982], [6.812, 9.983, 14.944], [1.918, 10.437, 14.75], [3.71, 4.558, 12.609], [3.278, 7.367, 16.052], [8.656, 5.71, 14.747], [7.374, 9.111, 19.724], [8.208, 6.79, 13.512], [4.03, 5.62, 13.361], [5.792, 1.075, 17.921], [5.359, 6.641, 12.909], [5.497, 1.391, 13.168], [1.633, 7.923, 13.833], [6.658, 8.564, 14.961], [5.85, 1.153, 14.854], [1.644, 7.337, 15.423], [8.219, 0.216, 16.009], [0.928, 8.765, 16.465], [0.363, 6.366, 16.195], [5.659, 6.306, 17.86]]}, "structure_after_r2SCAN": {"cell_angstrom": [10.5, 10.5, 29.0], "elements": "O Si Si O O O Si O O O O Si O Si Si O Si Si O O O Si Si O O O O O O O O O Si O O O Si Si O O O Si O O O O Si O Si O Si O O O O Si O O Si Si O O Si Si O O Si O Si O O O Hf O O Hf O O Hf O O O Hf Hf Hf O O Hf O O Hf O O Hf O O O Hf O O O O O O Hf Hf O O O O O O O O O O O Hf Hf O O O O O O Hf Hf O O Hf O O Hf Hf Hf O O O O Hf O Hf Hf Hf Al O O B O O O Al O O Al O O B Al Al Al O O O", "tags": "11011110011110101111101110110111100101000000001100000110011111001001000012212211222112212211122211111112211121121222122111212212221122222111122111111111111111111111", "positions_angstrom": [[1.507, 2.683, 10.023], [1.689, 7.934, 9.629], [0.545, 3.571, 9.088], [0.408, 2.424, 12.429], [10.441, 4.672, 10.135], [8.323, 3.142, 12.282], [4.604, 2.041, 11.954], [4.433, 6.752, 5.501], [5.133, 9.379, 5.997], [9.141, 9.436, 10.816], [4.842, 5.448, 9.724], [10.006, 6.104, 10.707], [8.949, 0.572, 12.856], [8.955, 9.348, 7.138], [3.932, 8.934, 11.354], [5.259, 4.156, 5.557], [9.515, 9.56, 12.393], [0.778, 10.129, 15.948], [0.628, 9.779, 12.435], [5.198, 1.872, 10.428], [6.818, 5.612, 12.48], [8.358, 6.497, 8.391], [1.838, 9.268, 13.377], [4.674, 3.636, 12.25], [2.342, 4.174, 12.204], [4.256, 7.725, 7.938], [8.748, 6.678, 9.9], [9.152, 5.637, 12.046], [6.817, 6.023, 8.315], [3.34, 9.437, 12.792], [8.95, 8.291, 13.2], [7.107, 1.606, 15.818], [5.704, 0.492, 9.733], [9.848, 2.943, 8.114], [9.446, 10.3, 8.352], [4.649, 7.526, 11.489], [4.066, 5.213, 5.935], [1.804, 2.73, 11.646], [5.896, 3.523, 7.967], [5.955, 1.586, 6.042], [10.474, 4.151, 5.824], [6.244, 3.152, 6.421], [1.408, 8.662, 8.175], [2.59, 8.597, 5.934], [10.284, 9.016, 6.212], [8.441, 7.936, 7.711], [7.804, 4.566, 11.705], [9.497, 1.52, 10.471], [6.064, 0.06, 6.655], [7.864, 3.404, 6.235], [1.165, 8.214, 6.642], [2.559, 4.74, 5.487], [1.379, 4.453, 7.991], [7.295, 0.433, 9.797], [2.998, 1.667, 11.932], [1.242, 4.994, 6.439], [0.971, 6.608, 6.47], [2.466, 6.534, 9.422], [9.407, 1.926, 12.053], [8.862, 0.171, 9.814], [5.019, 9.89, 10.668], [7.198, 4.286, 10.224], [9.262, 3.897, 6.899], [3.867, 6.323, 8.728], [2.612, 8.968, 10.407], [5.434, 0.229, 8.155], [4.122, 8.143, 6.34], [0.533, 7.34, 10.644], [6.134, 4.733, 9.029], [9.126, 5.378, 7.541], [7.634, 10.082, 6.498], [3.843, 5.244, 7.534], [3.793, 1.786, 17.495], [5.299, 7.436, 21.596], [5.297, 10.159, 21.402], [0.162, 2.315, 17.566], [8.798, 7.436, 21.594], [7.05, 4.95, 23.357], [0.279, 7.248, 17.963], [7.151, 3.63, 19.475], [8.801, 10.159, 21.403], [0.048, 2.509, 23.407], [8.798, 3.657, 22.984], [8.703, 4.966, 19.158], [7.053, 2.395, 17.828], [3.547, 4.95, 23.357], [8.796, 2.185, 21.594], [3.609, 7.042, 17.779], [3.547, 7.758, 23.409], [7.048, 2.508, 23.412], [8.731, 10.244, 19.195], [0.088, 0.879, 19.758], [6.395, 7.685, 13.707], [8.8, 8.906, 22.986], [0.049, 7.758, 23.409], [0.049, 10.2, 23.36], [8.8, 6.694, 17.984], [1.673, 4.602, 19.325], [3.589, 5.677, 19.709], [2.217, 8.285, 18.69], [7.009, 6.164, 19.756], [6.515, 7.783, 16.018], [4.954, 8.54, 18.261], [0.047, 4.95, 23.357], [1.799, 3.656, 22.984], [6.946, 7.648, 17.938], [1.85, 5.85, 17.891], [7.067, 0.97, 19.771], [7.048, 10.199, 23.36], [3.485, 0.551, 19.46], [5.014, 3.301, 17.994], [8.8, 4.91, 21.4], [8.834, 1.42, 17.915], [1.799, 10.159, 21.402], [5.299, 4.91, 21.401], [5.299, 2.185, 21.597], [8.259, 4.168, 17.28], [5.299, 3.656, 22.984], [7.048, 6.321, 21.884], [-0.19, 8.966, 19.021], [-0.077, 3.399, 16.05], [0.094, 6.068, 19.757], [1.799, 2.184, 21.594], [1.44, 0.488, 17.269], [3.548, 2.509, 23.41], [3.548, 1.07, 21.885], [5.465, 4.828, 19.283], [7.049, 7.758, 23.411], [1.797, 4.91, 21.401], [1.798, 8.906, 22.985], [-0.158, 3.674, 19.036], [2.159, 2.932, 18.212], [0.047, 6.32, 21.883], [5.299, 8.906, 22.986], [0.047, 1.07, 21.884], [1.798, 7.436, 21.593], [3.548, 10.2, 23.36], [9.825, 0.263, 15.703], [4.242, 1.462, 15.671], [1.596, 10.061, 19.276], [7.998, 9.508, 17.368], [7.047, 1.07, 21.886], [3.548, 6.321, 21.883], [5.49, 10.097, 19.336], [9.391, 4.866, 15.888], [6.673, 9.856, 14.874], [1.8, 10.226, 14.723], [3.643, 4.495, 12.587], [3.046, 7.181, 15.98], [8.451, 5.625, 14.694], [7.156, 8.899, 19.593], [8.111, 6.726, 13.435], [3.96, 5.609, 13.27], [5.565, 0.84, 17.812], [5.301, 6.572, 12.756], [5.442, 1.286, 13.093], [1.478, 7.746, 13.738], [6.477, 8.449, 14.867], [5.71, 1.005, 14.773], [1.428, 7.146, 15.321], [8.073, 0.076, 15.942], [0.695, 8.563, 16.366], [0.168, 6.163, 16.108], [5.439, 6.072, 17.755]]}, "run_times": ["melt and quench of 2 cells with the learned potential PET-MAD, 64 runs (164 atoms): 2,180 to 7,327 s each on 4 vCPUs (AMD EPYC, Intel Xeon).", "r²SCAN relaxation, 128 runs (164 atoms): 112 to 1,046 s each on 16 vCPUs (AMD EPYC, Intel Xeon).", "HSE06 single point, 4 runs (164 atoms): 366 to 703 s each on 16 vCPUs (AMD EPYC)."]}